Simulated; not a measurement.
{"formula": "Ti6C5O", "space_group": "C2/m", "property": "barrier to an atom's migration", "of": {"atom": "O", "mechanism": "vacancy", "path": "the easiest"}, "method": {"name": "a search for hops in the learned potential PET-MAD, which gave no path to be calculated in r²SCAN", "program": "UPET 0.3.1 and ASE 3.30", "known_error": "Nonmetals' vacancies in metals weren't tested against measurements, but plain r²SCAN missed 15 measured barriers of other vacancies by 0.12 eV on average."}, "notes": ["Every barrier, place, length and energy here, but the perfect crystal's, comes from structures that the learned potential relaxed and DFT didn't.", "Within one search, any second potential only recalculates the energies, with no atom moved, and its figures aren't given here."], "structure": {"cell": {"a": 5.292, "b": 9.158, "c": 5.288, "beta": 109.58}, "sites": [["Ti", "4i", 0.2442, 0, 0.7571], ["Ti", "8j", 0.2453, 0.1707, 0.2476], ["C", "2a", 0, 0, 0], ["C", "4g", 0, 0.3331, 0], ["C", "4h", 0, 0.1672, 0.5], ["O", "2d", 0, 0.5, 0.5]], "relaxed_in": "r²SCAN", "starting_structure": "a guess, made by putting other elements into another crystal's structure, and relaxing or resizing it with learned potentials"}, "values": {"barrier_eV": null}, "ground_state": {"method": "r²SCAN", "program": "dft", "energy_above_hull_meV_per_atom": 0, "magnetic_order": "none"}, "notes_on_the_results": {"notes": ["No barrier is given, since the search in the learned potential found no path through the crystal among the hops of up to 6.1 Å that it screened. It dropped 4 of those, for lying over about 5 eV halfway or for sliding to another resting place. Longer hops weren't tried.", "The search ran in the learned potential PET-MAD, in a supercell of 60 atoms that repeats every 8.6 Å, with the crystal's lattice held."]}, "run_times": {"this_property": ["The learned potential PET-MAD, relaxations and nudged elastic bands for a vacancy's hops, then single points of the smaller cell in PET-OMat (59 atoms, minima and saddles relaxed again with 299 atoms): 55 s on 16 vCPUs (AMD EPYC)."]}}